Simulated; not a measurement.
{"formula": "Mg3Rh3CuZn2", "space_group": "P-62m", "property": "relaxed structure and formation energy", "method": {"name": "r²SCAN", "program": "dft", "known_error": "On alloys and other crystals with few anions or none in our tests, it missed measured formation enthalpies by 0.05 eV per atom and volumes by 1.5% on average. Its competing phases and elements may have used any of our builds. Put on one zero, their energies agreed within 0.13 meV per atom in nine of ten, but about one magnetic run in fifty ended in another state."}, "notes": ["A learned potential took the relaxation's first steps, and DFT finished it. No distortion of lower symmetry was looked for, except any that an order of spins or orbitals brings, so the crystal may be unstable against one.", "The hull is built from a list of measured and predicted phases of these elements, in the same method. Most of those were relaxed by a learned potential and then loosely by DFT, which in a few left the potential's cell as it was.", "In our tests the cohesive energies of 22 transition metals missed by 0.4 eV per atom on average, and a compound carries its elements' errors in proportion.", "The states at the Fermi level are averaged over about 0.1 eV.", "The formation energy is relative to hcp Mg, fcc Rh, fcc Cu and hcp Zn.", "Our list of phases has no other structure of this formula, so none was compared."], "values": {"formation_energy_eV_per_atom": -0.342, "energy_above_hull_meV_per_atom": 78, "cohesive_energy_eV_per_atom": 3.49, "band_gap_eV": 0.0, "states_at_fermi_level_per_eV_per_atom": 0.31, "unenhanced_sommerfeld_coefficient_mJ_per_K2_per_mol_of_atoms": 0.74, "density_g_per_cm3": 7.38, "volume_Å3_per_atom": 14.4, "magnetic_order": "none", "dimensions_of_bonding": 3, "is_polar": false, "nearest_neighbours_Å": {"Mg–Cu": 2.51, "Mg–Zn": 2.56, "Rh–Cu": 2.66}, "neighbours": {"Mg": "2 Cu at 2.51 Å, 2 Zn at 2.56 Å, 6 Rh (4 at 2.83 and 2 at 2.84 Å) and 2 Mg at 2.95 Å [anticuboctahedron]", "Rh": "1 Cu at 2.66 Å, 4 Zn at 2.68 Å, 6 Mg (4 at 2.83 and 2 at 2.84 Å) and 2 Rh at 2.95 Å", "Cu": "6 Mg at 2.51 Å, 3 Rh at 2.66 Å and 2 Cu at 2.95 Å", "Zn": "3 Mg at 2.56 Å, 6 Rh at 2.68 Å and 2 Zn at 2.95 Å"}, "lowest_mixture_of_other_formulas": [{"formula": "Mg6Rh5Zn", "space_group": "Immm", "share_of_atoms": 0.417, "formation_energy_eV_per_atom": -0.474, "structure_is_from": "Alexandria"}, {"formula": "RhCuZn2", "space_group": "P4/mmm", "share_of_atoms": 0.333, "formation_energy_eV_per_atom": -0.36, "structure_is_from": "OQMD"}, {"formula": "Mg3Rh2Cu", "space_group": "Cmmm", "share_of_atoms": 0.167, "formation_energy_eV_per_atom": -0.401, "structure_is_from": "Alexandria"}, {"formula": "Mg2RhZn", "space_group": "Cmcm", "share_of_atoms": 0.083, "formation_energy_eV_per_atom": -0.423, "structure_is_from": "OQMD"}], "energy_above_that_mixture_meV_per_atom": 78}, "structure": {"cell": {"a": 7.12, "c": 2.953}, "sites": [["Mg", "3f", 0.2853, 0, 0], ["Rh", "3g", 0.6258, 0, 0.5], ["Cu", "1b", 0, 0, 0.5], ["Zn", "2c", "1/3", "2/3", 0]], "relaxed_in": "r²SCAN", "before_relaxation": {"source": "a calculated one from the Alexandria database", "space_group": "P-62m", "cell": {"a": 7.216, "c": 2.979}, "sites": [["Mg", "3f", 0.2861, 0, 0], ["Rh", "3g", 0.6269, 0, 0.5], ["Cu", "1b", 0, 0, 0.5], ["Zn", "2c", "1/3", "2/3", 0]]}}, "notes_on_the_results": {"notes": ["No lower state came from starting with parallel spins."]}, "run_times": {"relaxation_and_ground_state": ["The learned potential PET-MAD, first guess at the structure, which DFT may not use (9 atoms): 12 s on 4 vCPUs (AMD EPYC).", "r²SCAN single point, 5 runs (9 atoms): from 11 s (300 k-points, light settings) to 24 s (833 k-points) on 4 vCPUs, summing to 88 s.", "r²SCAN relaxation (9 atoms, 351 k-points, 6 steps): 26 s on 4 vCPUs (Intel Xeon).", "r²SCAN single point with band energies (9 atoms, 468 k-points, bands at 156 k-points): 37 s on 4 vCPUs (Intel Xeon).", "Together these used 11 vCPU-minutes."]}}